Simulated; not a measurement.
{"formula": "Ti5MoMn4", "space_group": "P4/mmm", "property": "magnetic moments under pressure", "method": {"name": "r²SCAN, from cells of slightly less and more volume with the shape and atoms relaxed, at 0 K", "program": "dft", "known_error": "In our tests of r²SCAN on three strongly magnetic metals, the net moment's fall with pressure was within 12% of the measured one in two of them, but three times too small in YFe₂, and in 29 crystals whose d ln m/d ln V was 1 or more, another meta-GGA found no magnetic order in half, and typically differed by a factor of two in the rest."}, "notes": ["r²SCAN can give V, Cr or Mn moments that are too large, or that the real metal lacks, and may then make it far too soft. In one test, on ten metals in which a third or more of the atoms were of those elements and had at least 1 μB, three bulk moduli were 24 to 43% below the measured ones, and the rest within 18%.", "The remaining notes are on the crystal's structure and ground state.", "r²SCAN can give a metal moments that are too large, or that the real one lacks, and can choose the wrong order.", "r²SCAN's large moments on Mn made several metals' volumes over 5% too large in our tests."], "structure": {"cell": {"a": 3.153, "c": 15.162}, "sites": [["Ti", "1a", 0, 0, 0], ["Ti", "2g", 0, 0, 0.197], ["Ti", "2g", 0, 0, 0.4006], ["Mo", "1d", 0.5, 0.5, 0.5], ["Mn", "2h", 0.5, 0.5, 0.0994], ["Mn", "2h", 0.5, 0.5, 0.2932]], "relaxed_in": "r²SCAN", "starting_structure": "a calculated one from the Alexandria database"}, "values": {"log_moment_slope_with_log_volume": 1.95, "hydrostatic_bulk_modulus_GPa": 75.4}, "ground_state": {"method": "r²SCAN", "program": "dft", "energy_above_hull_meV_per_atom": 21, "magnetic_order": "antiferromagnetic"}, "notes_on_the_results": {"notes": ["With 0.5% less and more volume (steps of 0.005 in ln V), and the shape and atoms relaxed, in the same magnetic order, the pressure changes by +0.361 and −0.393 GPa, which is a bulk modulus of 75.4 GPa. Each 1% of volume changes a by 0.46% and c by 0.07%.", "The integral of the spin density's size, which is 1.80 μB per atom, changes by −1.01% when squeezed and by +0.94% when stretched, so d ln m/d ln V is 1.95.", "The usual steps of 2%, with a looser tolerance on the forces, were set aside, since their pressures changed unevenly. That may be the crystal's own response, in which case these results hold only for small changes of volume, or it may be numerical, as where a run ends in a higher electronic state.", "Its elastic constants, which are themselves uncertain, give a hydrostatic bulk modulus that differs by over 5%, so the modulus and any slopes are rough.", "The three cells that give the values were all relaxed in the DFT code. The run times, inputs and messages also cover those of the larger steps."]}, "run_times": {"this_property": ["r²SCAN relaxation in a fixed cell, 7 runs (20 atoms, 288 k-points, spin-polarised): from 19 s (1 step) to 68 s (3 steps) on 16 vCPUs, summing to 4.9 min.", "r²SCAN relaxation in a fixed cell, 5 runs (20 atoms, 288 k-points, spin-polarised): from 3.9 min to 4.3 min (both of those: 3 steps) on 4 vCPUs (Intel Xeon), summing to 20 min.", "Together these used 2.6 vCPU-hours."]}}